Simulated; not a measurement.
{"formula": "GeSe", "space_group": "Pnma", "property": "an insulator's band gap by Slater's half-occupation idea, a semilocal stand-in for GW", "method": {"name": "the DFT-1/2 method, starting from the crystal as relaxed in r²SCAN+rVV10", "program": "VASP 6.6.1; Quantum ESPRESSO 7.5 for the free atoms' tabulated potentials", "run_in": "PBEsol-1/2", "in_general": "Ferreira, Marques and Teles's method (2008) adds to PBEsol the change in an atom's potential on losing half an electron, cut off to give the widest gap. It is self-consistent, without spin–orbit coupling. Against Tran and Blaha's measured gaps (2017), ours average 0.3 eV too wide for 32 semiconductors (at worst 1.0), and too narrow for five wide-gap oxides (0.5), seven wide-gap halides (1.0), and copper(I) oxide and halides (0.9). Quantum ESPRESSO's atomic code gives that change in the potential, and VASP the levels. Our own scripts trim the change, add it to the PAW data, choose the shells and radii, and find the band edges.", "caveats": ["Its base functional and its rule for d shells were kept here partly because the alternatives overshot measured gaps further, and this crystal may have been among those compared."]}, "caution": "Some of these results are doubtful; see the notes after them.", "structure": {"cell": {"a": 10.957, "b": 3.798, "c": 4.547}, "sites": [["Ge", "4c", 0.1242, 0.25, 0.1164], ["Se", "4c", 0.3518, 0.25, 0.9896]], "relaxed_in": "r²SCAN+rVV10", "starting_structure": "a measured one from the Crystallography Open Database"}, "values": {"band_gap_in_PBEsol-1/2_in_eV": 1.66, "excess_of_the_least_direct_gap_over_the_band_gap_in_PBEsol-1/2_in_eV": 0.01}, "notes_on_the_results": {"notes": ["Band gap in PBEsol-1/2, by VASP, on the structure that r²SCAN+rVV10 gave: 1.66 eV, indirect, from Γ to a point near k = (0, 0.37, 0). The least direct gap is 1.67 eV, at Γ. Here k is in the reciprocal axes of the conventional cell.", "In plain PBEsol, the valence top's projection on the atoms' orbitals is 65% Se p, 18% Ge s and 14% Ge p. Half an electron was taken from Se 4p.", "The radius was scanned on a coarser k-mesh, where plain PBEsol gives a gap of 0.78 eV. With Se 4p's potential cut off at 1.66, 1.94 and 2.27 Å, the gap is 1.61, 1.64 and 1.42 eV, so 1.83 Å was taken, at the peak of a curve through those.", "With the correction, the projection is 67% Se p and 22% Ge s at the valence top, and 60% Ge p, 12% Se p and 11% Se s at the conduction bottom. The tin and lead chalcogenides that we tested have such a top too, and their gaps came out too wide by about 0.6 eV or more, partly for want of spin–orbit coupling.", "Band gap in r²SCAN+rVV10 itself, by our DFT code in the ground state: 1.03 eV, direct, at Γ."], "on_the_method": {"caveats": ["With the correction, the projection is 67% Se p and 22% Ge s at the valence top, and 60% Ge p, 12% Se p and 11% Se s at the conduction bottom. The tin and lead chalcogenides that we tested have such a top too, and their gaps came out too wide by about 0.6 eV or more, partly for want of spin–orbit coupling."]}}, "run_times": {"this_calculation": ["VASP, PBEsol-1/2 ground state and band-edge search, with the coarser runs that choose the correction (8 atoms, 60 k-points): 2.0 min on 16 vCPUs (AMD EPYC)."]}}